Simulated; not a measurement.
{"series": "The resistivity of foreign atoms between the sites of Re2Al", "what_changes": "the foreign element", "about": "These values are gathered from the members' own records, and the series may have further members that aren't given here. A pair of members is compared in the methods that have both. The methods disagree on it if two put it in opposite orders, each by more than any stated margin, and it's otherwise too close to tell if one is within that margin. Signs are counted likewise. A percentage is null where the mean size is within the margin. Agreement between methods doesn't show that they're right.", "quantities": [{"quantity": "the added resistivity in the dilute limit, in µΩ·cm per at.%, as a mean over directions", "methods_and_checks": ["The cold residual resistivity of a lone relaxed defect, by plane-wave PAW DFT, with no spin–orbit coupling. This method passed its lab check on elemental metals. The main method differed from the measured residual resistivities of 67 solutes and vacancies, in 12 elemental metals, by 30% on average, where our limit for passing is 35%. The 6 vacancies were off by a factor of 1.6 on average (5 too high), and the 12 solutes in cobalt by a factor of 1.6 on average (11 too low). The worst was a magnetic solute, too low by a factor of 4.9 in r²SCAN, but within a quarter in three other functionals. The main method differed from 6 less certain values, among them Ru's only two, by a factor of 2.3 on average. We found no measurement for Rh, Ir or a compound."], "members": [{"member": "C", "r²SCAN": 20.5, "PBEsol": 19.5, "RPBE": 20.3, "LAK": 22.5}, {"member": "N", "r²SCAN": 15.6, "PBEsol": 15.2, "RPBE": 15.7, "LAK": 16.9}, {"member": "O", "r²SCAN": 16.5, "PBEsol": 16.4, "RPBE": 16.8, "LAK": 17.3}], "agreement": {"margin": 0.1, "all methods": {"on_each_member's_sign": {"agree": 3, "disagree": 0}, "on_each_pair's_order": {"agree": 3, "disagree": 0}}, "PBEsol against r²SCAN": {"on_each_member's_sign": {"agree": 3, "disagree": 0}, "on_each_pair's_order": {"agree": 3, "disagree": 0}, "mean_difference": -0.5, "mean_absolute_difference_as_percent_of_the_mean_size": 2.9, "mean_absolute_difference_in_changes_between_members_as_percent_of_their_mean_size": 18.4}, "RPBE against r²SCAN": {"on_each_member's_sign": {"agree": 3, "disagree": 0}, "on_each_pair's_order": {"agree": 3, "disagree": 0}, "mean_difference": 0.0667, "mean_absolute_difference_as_percent_of_the_mean_size": 1.1, "mean_absolute_difference_in_changes_between_members_as_percent_of_their_mean_size": 10.2}, "LAK against r²SCAN": {"on_each_member's_sign": {"agree": 3, "disagree": 0}, "on_each_pair's_order": {"agree": 3, "disagree": 0}, "mean_difference": 1.37, "mean_absolute_difference_as_percent_of_the_mean_size": 7.8, "mean_absolute_difference_in_changes_between_members_as_percent_of_their_mean_size": 24.5}}}]}